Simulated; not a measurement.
{"step": "CH2NH* → CH2* + NH*", "face": "RhAl(110)", "about": "Part of a network of reactions for the thermal atomic layer deposition of RhAl on itself. The slab was cut from the crystal at rev-vdW-DF2's lattice (a = 2.990 Å), and is 6.4 Å thick, with its lowest 50% of atoms held and Al and Rh outermost. In rev-vdW-DF2 it had the lowest surface energy of 8 endings of 5 low-index faces that aren't polar, each in its smallest cell, at chemical potentials midway between those of the film's equilibria with its two neighbouring solids. In rev-vdW-DF2's tests of this slab with Cl, CO and an adatom, a finer k-mesh than the energies' moved an energy of adsorption by up to 0.04 eV (2.3%), a wider cell (where the site was the same) by 0.009 eV (0.5%), and more held layers by 0.06 eV (3.7%), where the percentages are of those energies' mean size.", "method": "Plane-wave PAW DFT in our DFT code. rev-vdW-DF2 made the structures and vibrations, from starts that learned potentials proposed, and r²SCAN+rVV10, optB88-vdW and RPBE are single points on those structures. optB88-vdW is close kin to rev-vdW-DF2, so their agreement shows little, and RPBE has no dispersion, so it binds large fragments too weakly. A star marks what is adsorbed. Each fragment is alone in its cell on a clean face, where a film that grows is crowded and rough. Energies are electronic, with no zero-point energy unless they say so. The slab is Al32Rh32, with its lowest 32 atoms held, in a cell of 1.01 nm² by 22.5 Å, with a dipole correction. Its k-mesh is 2×2 shifted for structures and 3×3 for energies, which are extrapolated from a Gaussian smearing of 0.2 eV. Each energy had a search for lower electronic states. rev-vdW-DF2's also tested for a magnet, and the other methods have spin only where it found one. Wavenumbers are with the slab held still, so by the reduced mass the stretch of a bond to one of its atoms is too low, by up to about half where that atom is much the lighter. Reactants and products are each at their lowest found, and apart, from runs that aren't among those timed here. Free molecules and solids were relaxed in rev-vdW-DF2 too, in cells and meshes of their own, and each method has one cutoff for them and the slab. Atoms count as bonded within 1.22 times the sum of their covalent radii plus 0.1 Å, and hollows of different stacking aren't told apart.", "search": "The learned potential PET-MAD began 18 scans and 40 guesses with the bonds half made, and refined the lowest, which it also tried at 24 other places. Another learned potential climbed from 32 copies of the lowest tops. DFT tried 2 of the lowest paths, and a lower one may exist. Moves between sites and conformers are taken to be faster than the step. One calculator jumped between all these structures, which is the likely cause of any warning on its trajectory's energy.", "known_errors": ["Against 15 barriers of small molecules on Ru, Rh, Ir and NiAl, derived from measurements (three are those of functionals that match molecular beams, one of them RPBE), the mean absolute error was 0.41 eV (46% of the mean size) in rev-vdW-DF2, 0.50 (55%) in r²SCAN+rVV10, 0.35 (39%) in optB88-vdW and 0.16 (18%) in RPBE. On average rev-vdW-DF2 put the 7 from the gas 0.56 eV (77%) too low, the 5 splittings on the surface 0.29 eV (31%) too low and the 3 recombinations 0.28 eV (22%) too high. In rev-vdW-DF2, 29 differences between them of over 0.2 eV (0.87 on average) were 58% off, and 86% had the right sign. So rev-vdW-DF2 missed our pass mark (0.2 eV and 25%, with differences under 50% off and 85% right in sign). RPBE met it. Trends between faces are barely tested. No measured case had a halogen, a precursor or a large ligand, or was on Mo or a silicide.", "A random 162 steps were searched again on PET-MAD alone, about three times as hard and from another seed. In rev-vdW-DF2 its top was over 0.1 eV lower (about 14% of a typical barrier) in 24, and that much higher in 11. Only 10 of the lower ones were converged saddles that lead to the products, and those were at most 0.5 eV lower.", "As a test of the program alone, VASP made r²SCAN+rVV10 single points on the same structures for 1099 steps of smaller fragments without spin. Its barriers differed from our DFT code's by a mean 0.004 eV (0.6% of their mean size), and by at most 0.03."], "outcome": "The top is a saddle that was converged on DFT's forces, with a negative curvature along its mode. DFT relaxations from its two sides gave the structures before and after it. Those could stop at 0.05 eV/Å, so either may be a shelf and no true minimum.", "top_above_the_reactants_eV": {"rev-vdW-DF2": 1.01, "r²SCAN+rVV10": 1.01, "optB88-vdW": 0.96, "RPBE": 1.06, "range": "0.10 eV, 10% of their mean size (0.05 eV without RPBE)"}, "top_above_the_free_molecule_eV": {"rev-vdW-DF2": -0.36, "r²SCAN+rVV10": -0.52, "optB88-vdW": -0.37, "RPBE": 0.52, "range": "1.04 eV, 235% of their mean size (0.16 eV without RPBE)", "signs": "differ, but only by RPBE's"}, "reaction_energy_eV": {"rev-vdW-DF2": 0.01, "r²SCAN+rVV10": -0.11, "optB88-vdW": -0.01, "RPBE": 0.05, "range": "0.16 eV, of values near zero (0.12 eV without RPBE)", "signs": "differ, but only by RPBE's"}, "rates": {"about": "By transition-state theory, at kT/h over the highest in free energy of the top and the two sides, with no tunnelling, diffusion or count of equivalent paths. Where two fragments meet, a constant is per site, and is to be multiplied by both coverages. The adsorbate's atoms vibrate harmonically on a rigid slab, with imaginary modes and those under 50 cm⁻¹ raised to that, which understates the entropy of what is loosely bound.", "°C": [200, 300, 400], "forward": {"rev-vdW-DF2_zero_point_change_to_the_top_eV": -0.11, "rev-vdW-DF2_prefactor_over_the_top_at_300_°C_per_s": "1.2e+13", "log10_rate_constant_per_s": {"rev-vdW-DF2": [3.4, 5.2, 6.4], "r²SCAN+rVV10": [3.5, 5.2, 6.5], "optB88-vdW": [4.0, 5.6, 6.8], "RPBE": [2.9, 4.8, 6.1], "range": [1.1, 0.8, 0.7], "range_without_RPBE": [0.6, 0.4, 0.4]}}, "backward": {"rev-vdW-DF2_zero_point_change_to_the_top_eV": 0.01, "rev-vdW-DF2_prefactor_over_the_top_at_300_°C_per_s": "4.7e+12", "log10_rate_constant_per_s": {"rev-vdW-DF2": [1.9, 3.8, 5.1], "r²SCAN+rVV10": [0.7, 2.8, 4.2], "optB88-vdW": [2.2, 4.1, 5.4], "RPBE": [1.9, 3.8, 5.1], "range": [1.5, 1.3, 1.2], "range_without_RPBE": [1.5, 1.3, 1.2]}}, "from_the_gas": {"about": "Of an ideal gas that is trapped at every collision, and then either leaves or takes this step, on 15 sites a nm².", "collisions_per_site_and_s_at_10_Pa": [15000.0, 14000.0, 13000.0], "log10_chance_per_collision": {"rev-vdW-DF2": [-0.6, -1.1, -1.5], "r²SCAN+rVV10": [0.0, -0.2, -0.5], "optB88-vdW": [-0.5, -1.0, -1.4], "RPBE": [-9.8, -8.8, -8.1], "range": [9.8, 8.6, 7.6], "range_without_RPBE": [0.6, 0.9, 1.0]}}}, "in_rev-vdW-DF2": {"apart": {"CH2NH*": "C to 1 Rh; N to 1 Al and 1 Rh", "CH2*": "C to 1 Al and 2 Rh", "NH*": "N to 2 Al and 1 Rh"}, "along_the_path": {"before": {"eV_against_the_top_on_the_structures_mesh": -0.82, "parting_C1–N4_Å": 1.5, "bonded": "C to 1 Rh; N to 2 Al"}, "top": {"eV_against_the_top_on_the_structures_mesh": 0.0, "parting_C1–N4_Å": 2.37, "bonded": "C to 1 Rh; N to 2 Al and 1 Rh"}, "after": {"eV_against_the_top_on_the_structures_mesh": -0.69, "parting_C1–N4_Å": 4.7, "bonded": "C to 2 Al and 2 Rh; N to 2 Al and 1 Rh"}}, "at_the_top": {"bonds_to_the_slab_Å": {"C1–Rh(s)": [1.94], "N4–Al(s)": [1.94, 1.94], "N4–Rh(s)": [2.21]}, "own_bonds_Å": {"C1–H2": 1.1, "C1–H3": 1.1, "N4–H5": 1.02}, "bader_charge_e": -1.36, "bader_charges_e": {"C1": -0.19, "H2": 0.04, "H3": 0.04, "N4": -1.61, "H5": 0.37}, "work_function_eV": {"clean": 5.05, "with_it": 4.47}, "d_band_centre_of_the_bonded_atoms_when_clean_eV": -1.61, "largest_move_of_a_slab_atom_Å": 0.17, "wavenumbers_cm-1": "176i 151 257 384 472 474 581 685 686 792 921 1356 2956 3034 3401", "structure_Å": "C1 0.00 0.00 1.76; H2 0.41 0.81 2.38; H3 -0.63 -0.67 2.37; N4 -1.88 1.33 1.21; H5 -2.23 1.58 2.14; Rh(s) 0.46 -0.32 -0.09; Al(s) -0.56 2.18 0.07; Al(s) -2.24 -0.19 0.07; Rh(s) -3.25 2.30 -0.22"}}, "notes": ["No barrier was sought between the gas and its adsorbed state."], "run_times": ["a search for a fragment's poses with the learned potential PET-MAD (69 atoms): 82 s on 16 vCPUs (AMD EPYC).", "a search for a step's saddles with the learned potential PET-MAD (69 atoms): 679 s on 16 vCPUs (AMD EPYC).", "rev-vdW-DF2 search for a saddle and its ends in our DFT code, with the learned potential PET-MAD choosing the steps (69 atoms): 1,470 s on 16 vCPUs (Intel Xeon).", "rev-vdW-DF2 relaxation of a slab in our DFT code (64 atoms): 21 s on 16 vCPUs (AMD EPYC).", "rev-vdW-DF2 single point on a slab in our DFT code, with a search for lower electronic states, 3 runs (64 to 69 atoms): 12 to 296 s each on 16 vCPUs (AMD EPYC, Intel Xeon).", "r²SCAN+rVV10 single point on a slab in our DFT code, with a search for lower electronic states, 2 runs (64 to 69 atoms): 55 to 181 s each on 16 vCPUs (AMD EPYC, Intel Xeon).", "optB88-vdW single point on a slab in our DFT code, with a search for lower electronic states, 2 runs (64 to 69 atoms): 19 to 56 s each on 16 vCPUs (AMD EPYC, Intel Xeon).", "RPBE single point on a slab in our DFT code, with a search for lower electronic states, 2 runs (64 to 69 atoms): 16 to 23 s each on 16 vCPUs (AMD EPYC).", "searches for saddles and their ends with a learned potential, and not DFT (69 atoms): 20 s on one shared H100.", "rev-vdW-DF2 force constants of an adsorbate by finite differences in our DFT code (69 atoms): 262 s on 16 vCPUs (AMD EPYC)."]}